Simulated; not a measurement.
{"formula": "RbSb2O4(PO4)", "space_group": "C2/c", "property": "Bader charges", "method": {"name": "r²SCAN, with Bader's analysis of the density", "program": "our DFT code", "known_error": "In our tests on over 100 crystals, our DFT code's and VASP's mean charges of an element differed by 0.01 e in the median, and by about 0.3 e at most, in perchlorates, where our DFT code's match a calculation with all the electrons."}, "notes": ["Sites are numbered by element in the order of the structure's list, and are given only where an element's atoms differ by 0.05 e or more.", "A Bader charge is not an oxidation state: in a salt it's usually smaller, and in an alloy it also counts how the atoms share the space.", "Our own script averages the atoms' charges, and gives any maximum of the density on a bond between two like atoms of a non-metal or metalloid to those atoms.", "The values leave out spin–orbit coupling.", "The remaining notes are on the crystal's structure and ground state.", "The gap in r²SCAN is typically 20 to 30% too narrow, by our tests."], "values": {"mean_charges_e": {"Rb": 0.9, "Sb": 3.14, "P": 3.9, "O": -1.39}, "charges_of_unlike_sites_e": {"O1": -1.52, "O2": -1.5, "O3": -1.5, "O4": -1.28, "O5": -1.25, "O6": -1.26, "O7": -1.49, "O8": -1.28}, "mean_basin_volumes_Å3": {"Rb": 25.9, "Sb": 8.9, "P": 2.7, "O": 15.0}}, "structure": {"cell": {"a": 12.537, "b": 7.14, "c": 15.101, "beta": 96.63}, "sites": [["Rb", "8f", 0.0314, 0.1187, 0.3895], ["Sb", "8f", 0.1772, 0.3697, 0.9368], ["Sb", "8f", 0.249, 0.3704, 0.2538], ["P", "8f", 0.0997, 0.3903, 0.6069], ["O", "8f", 0.0164, 0.3722, 0.9349], ["O", "8f", 0.1127, 0.447, 0.1742], ["O", "8f", 0.1274, 0.2022, 0.6537], ["O", "8f", 0.1636, 0.1849, 0.841], ["O", "8f", 0.1683, 0.1653, 0.026], ["O", "8f", 0.1705, 0.4209, 0.3557], ["O", "8f", 0.1712, 0.4224, 0.5322], ["O", "8f", 0.1862, 0.1197, 0.248]], "relaxed_in": "r²SCAN", "starting_structure": "a calculated one from the Materials Cloud three-dimensional crystals database, as copied in the data set Massive Atomic Diversity"}, "ground_state": {"method": "r²SCAN", "program": "our DFT code", "energy_above_hull_meV_per_atom": 0, "magnetic_order": "none"}, "run_times": {"this_property": ["Our DFT code, r²SCAN single point with Bader charges (48 atoms, 72 k-points): 51 s on 16 vCPUs (AMD EPYC)."]}}